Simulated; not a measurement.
{"formula": "NbMnCoRu", "space_group": "F-43m", "property": "relaxed structure and formation energy", "method": {"name": "r²SCAN", "program": "dft", "known_error": "On magnetic metals in our tests, it missed measured formation enthalpies by 0.08 eV per atom and volumes by 2% on average. Its competing phases and elements may have used any of our builds. Put on one zero, their energies agreed within 0.13 meV per atom in nine of ten, but about one magnetic run in fifty ended in another state."}, "notes": ["A learned potential took the relaxation's first steps, and DFT finished it. No distortion of lower symmetry was looked for, except any that an order of spins or orbitals brings, so the crystal may be unstable against one.", "The hull is built from a list of measured and predicted phases of these elements, in the same method. Most of those were relaxed by a learned potential and then loosely by DFT, which in a few left the potential's cell as it was.", "In our tests the cohesive energies of 22 transition metals missed by 0.4 eV per atom on average, and a compound carries its elements' errors in proportion.", "The states at the Fermi level are averaged over about 0.1 eV.", "Our list of phases has no other structure of this formula, so none was compared.", "r²SCAN puts the magnetic metals Cr, Fe and Co too low in energy beside many of their compounds, so one that has been made can seem unstable, most of all where that element is among its competing phases. In our tests, the formation energies of CoSb, Co₂P, Zr₂Co, HfCo₂, FeGe, FeSi and Cr₃Si lay about 0.1 to 0.2 eV per atom above measured ones, but those of Pt's alloys with Cr or Fe (CrPt₃, FePt, FePt₃ and Fe₃Pt) lay about as far below.", "r²SCAN can give a metal moments that are too large, or that the real one lacks, and can choose the wrong order."], "values": {"formation_energy_eV_per_atom": -0.242, "energy_above_hull_meV_per_atom": 28, "cohesive_energy_eV_per_atom": 5.41, "band_gap_eV": 0.0, "states_at_fermi_level_per_eV_per_atom": 0.26, "unenhanced_sommerfeld_coefficient_mJ_per_K2_per_mol_of_atoms": 0.62, "density_g_per_cm3": 9.04, "volume_Å3_per_atom": 14.14, "magnetic_order": "ferromagnetic", "kind_of_order_is_decided_in_this_method": true, "net_moment_μB_per_formula_unit": 5.04, "dimensions_of_bonding": 3, "is_polar": false, "nearest_neighbours_Å": {"Mn–Co": 2.64, "Mn–Ru": 2.64, "Nb–Co": 2.64}, "neighbours": {"Nb": "4 Co at 2.64 Å, 4 Ru at 2.64 Å and 6 Mn at 3.05 Å", "Mn": "4 Co at 2.64 Å, 4 Ru at 2.64 Å and 6 Nb at 3.05 Å", "Co": "4 Nb at 2.64 Å, 4 Mn at 2.64 Å and 6 Ru at 3.05 Å", "Ru": "4 Mn at 2.64 Å, 4 Nb at 2.64 Å and 6 Co at 3.05 Å"}, "lowest_mixture_of_other_formulas": [{"formula": "NbMnCo2", "space_group": "Fm-3m", "share_of_atoms": 0.5, "formation_energy_eV_per_atom": -0.229, "structure_is_from": "our own calculations"}, {"formula": "NbMnRu2", "space_group": "Fm-3m", "share_of_atoms": 0.5, "formation_energy_eV_per_atom": -0.312, "structure_is_from": "the Materials Project"}], "energy_above_that_mixture_meV_per_atom": 28}, "structure": {"cell": {"a": 6.093}, "sites": [["Nb", "4a", 0, 0, 0], ["Mn", "4b", 0.5, 0.5, 0.5], ["Co", "4c", 0.25, 0.25, 0.25], ["Ru", "4d", 0.75, 0.75, 0.75]], "relaxed_in": "r²SCAN", "before_relaxation": {"source": "a calculated one from the Alexandria database", "space_group": "F-43m", "cell": {"a": 6.11}, "sites": [["Nb", "4a", 0, 0, 0], ["Mn", "4b", 0.5, 0.5, 0.5], ["Co", "4c", 0.25, 0.25, 0.25], ["Ru", "4d", 0.75, 0.75, 0.75]]}}, "notes_on_the_results": {"notes": ["The formation energy is relative to bcc Nb, antiferromagnetic δ-Mn (lower in r²SCAN than its usual form), ferromagnetic fcc Co (lower in r²SCAN than its usual form) and hcp Ru.", "Its electrons could fill whole bands, but these overlap the next by at least 1.28 eV."]}, "run_times": {"relaxation_and_ground_state": ["The learned potential PET-OMat, first guess at the structure, which DFT may not use (4 atoms): 6 s on 4 vCPUs (Intel Xeon).", "r²SCAN single point, 9 runs (spin-polarised): from 4 s (4 atoms, 6×6×6 k-mesh) to 27 s (8 atoms, 512 k-points, light settings) on 4 vCPUs (AMD EPYC), summing to 2.0 min.", "r²SCAN single point, 5 runs (spin-polarised): from 10 s (8 atoms, 864 k-points) to 28 s (16 atoms, 384 k-points) on 16 vCPUs (AMD EPYC), summing to 86 s.", "r²SCAN relaxation (4 atoms, 9×9×9 k-mesh, spin-polarised, 4 steps): 7 s on 4 vCPUs (AMD EPYC).", "r²SCAN relaxation, 5 runs (spin-polarised): from 12 s (8 atoms, 392 k-points, 5 steps) to 37 s (16 atoms, 180 k-points, 6 steps) on 16 vCPUs (AMD EPYC), summing to 94 s.", "r²SCAN single point with band energies (4 atoms, 16×16×16 k-mesh, bands at 132 k-points, spin-polarised): 28 s on 4 vCPUs (AMD EPYC).", "Together these used 59 vCPU-minutes."]}}